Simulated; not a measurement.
{"formula": "TlVO(SO4)2", "space_group": "P2_12_12_1", "property": "band gap", "method": {"name": "HSE06, without phonons or spin–orbit coupling, but for the values that name the coupling", "program": "dft", "known_error": "In our tests on 25 oxides of early transition metals to which it gave 2 to 4 eV, HSE06 missed the measured gap, mostly an edge of absorption, by 0.4 eV on average, and was usually too wide."}, "notes": ["The change that spin–orbit coupling makes to the gap is from HSE06 made self-consistent with it.", "Coordinates of k are in the reciprocal axes of the conventional cell."], "structure": {"cell": {"a": 4.945, "b": 8.846, "c": 16.95}, "sites": [["Tl", "4a", 0.2254, 0.0865, 0.4446], ["V", "4a", 0.2471, 0.1692, 0.1918], ["S", "4a", 0.2436, 0.3755, 0.9255], ["S", "4a", 0.2467, 0.7706, 0.1991], ["O", "4a", 0.0214, 0.1928, 0.2855], ["O", "4a", 0.026, 0.9156, 0.6116], ["O", "4a", 0.0463, 0.3327, 0.7383], ["O", "4a", 0.0533, 0.5866, 0.3601], ["O", "4a", 0.2079, 0.2327, 0.6151], ["O", "4a", 0.2138, 0.5176, 0.4889], ["O", "4a", 0.2437, 0.336, 0.163], ["O", "4a", 0.2409, 0.7821, 0.445], ["O", "4a", 0.2459, 0.0828, 0.7371]], "relaxed_in": "r²SCAN", "starting_structure": "a calculated one from the Materials Cloud three-dimensional crystals database, as copied in the data set Massive Atomic Diversity"}, "values": {"band_gap_eV": 2.72, "gap_type": "indirect", "valence_top_at": "zone-boundary point k = (0.5, 0.5, 0)", "conduction_bottom_at": "Γ", "least_direct_gap_eV": 2.96, "least_direct_gap_at": "Γ", "band_gap_with_spin_orbit_eV": 2.72, "least_direct_gap_with_spin_orbit_eV": 2.95}, "ground_state": {"method": "r²SCAN", "program": "dft", "energy_above_hull_meV_per_atom": 0, "band_gap_eV": 1.77, "band_gap_with_spin_orbit_eV": 1.76, "magnetic_order": "none"}, "run_times": {"this_property": ["HSE06 single point with band energies (52 atoms, 18 k-points, bands at 7 k-points): 76 s on 32 vCPUs (AMD EPYC).", "HSE06 single point (52 atoms, 6 k-points): 29 s on 16 vCPUs (AMD EPYC).", "HSE06+SOC single point (52 atoms, 6 k-points): 2.5 min on 32 vCPUs (AMD EPYC).", "Together these used 2.1 vCPU-hours."]}}